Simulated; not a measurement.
{"material": "monolayer ZrS₂ on ZrSiTe", "family": "contacts to monolayer semiconductors", "design": {"channel": "ZrS2", "contact": "ZrSiTe", "face": null}, "system": "monolayer ZrS₂ on ZrSiTe", "channel": "ZrS₂", "contact": "ZrSiTe", "contact_structure": "ZrSiS type", "contact_face": "(001)", "method": "One unstrained sheet on a slab of the contact, relaxed in r²SCAN+rVV10 by our DFT code, with 0.1 eV of Gaussian smearing, from a structure that the learned potential PET-MAD had chosen and relaxed. The free sheet's HSE06 band edges, with spin–orbit shifts from r²SCAN in VASP, are placed by the electrostatic potential at the sheet's innermost atoms. The values are the cells' weighted mean.", "check_against_measurements": {"summary": "Against published spectra of 18 monolayers on clean conductors (such as those of Bruix et al.), hole barriers were 0.20 eV off (root mean square, and 0.64 at worst), and the change from one channel to another 0.13 eV off, while three monolayer transistors' electron barriers (Xing et al. and Liu et al.) were 0.16 to 0.63 eV under the calculated ones. The change from one contact to another is much less sure: in those spectra it was 0.23 eV off, no better than predicting no change (0.20), and in devices, mostly of thicker flakes that were calculated as one sheet, it was 0.34 eV off against 0.42, a gain that rests on one laboratory's series, with only 5 of 14 large calculated changes measured at half their size or more. One more measured contact gave no result, as its relaxation didn't settle. A later comparison, with one spectrum each of MoSSe, WSSe, PtTe₂, phosphorene, arsenene and PbI₂ (such as that of Sakano et al.), was worse: their hole barriers were 0.38 eV off (0.73 for phosphorene), and a change of channel 0.41 eV, against 0.73 for predicting none. Beyond those, only the dichalcogenides of Mo and W, PtSe₂, InSe and GaSe were compared. The other properties, the metallic compounds and most of the other contacts weren't.", "properties": {"electron barrier": {"bar": "missed, with an error of 0.23 eV in a change of contact in spectra, against 0.20 for predicting no change, though it met the bar in devices and, over all the spectra, for a change of channel", "least_change_taken_as_resolved": "0.45 eV"}, "hole barrier": {"bar": "missed, with an error of 0.23 eV in a change of contact in spectra, against 0.20 for predicting no change, though it met the bar in devices and, over all the spectra, for a change of channel", "least_change_taken_as_resolved": "0.45 eV"}}, "failed": {"a barrier's change between two contacts, against spectra": "an error in a change of 0.23 eV, against a bar of 0.40 and 0.20 for predicting no change, though it beat that against devices"}}, "limits": "This is an ideal, clean and static contact to an undoped sheet, unlike a metal that is evaporated straight onto one. The free sheet's edges are moved rigidly, which leaves out the contact's screening of the gap and the mixing of their states. Barriers read from transistors can be far lower. Only pure Fe, Co and Ni have spin, and no charge density wave is looked for, though a contact's free top layer can relax into one. The sheet can shift one thin slab's work function by up to about 0.3 eV.", "definitions": "The electron barrier is the sheet's conduction edge less the Fermi level, and the hole barrier the Fermi level less its valence edge. The spacing is between the two facing planes of atoms. The work of separation parts the two without letting either relax.", "free_sheet": {"structure": "1T", "lattice_A": [3.678, 3.678], "ionisation_energy_eV": 7.059, "electron_affinity_eV": 5.073}, "values": {"electron_barrier_eV": 0.282, "hole_barrier_eV": 1.704, "work_function_of_slab_underside_eV": 4.902, "vacuum_level_change_on_adding_sheet_eV": 0.433, "rigid_work_of_separation_J_per_m2": 0.26, "spacing_between_outer_planes_A": 3.436}, "cells": [{"contact_thickness": "1 layer", "contact_strains": [0.0172, -0.0212], "area_A2": 175.74, "weight": 1, "values": {"electron_barrier_eV": 0.282, "hole_barrier_eV": 1.704, "work_function_of_slab_underside_eV": 4.902, "vacuum_level_change_on_adding_sheet_eV": 0.433, "rigid_work_of_separation_J_per_m2": 0.26, "spacing_between_outer_planes_A": 3.436}, "largest_force_eV_per_A": 0.033, "structure_from_learned_potential": {"cell_A": [[-3.678, 12.741, 0.0], [-12.873, -3.185, 0.0], [0.0, 0.0, 27.408]], "symbols": ["Zr", "S", "S", "Zr", "S", "S", "Zr", "S", "S", "Zr", "S", "S", "Zr", "S", "S", "Zr", "S", "S", "Zr", "S", "S", "Zr", "S", "S", "Zr", "S", "S", "Zr", "S", "S", "Zr", "S", "S", "Zr", "S", "S", "Zr", "S", "S", "Zr", "S", "S", "Zr", "S", "S", "Te", "Te", "Te", "Te", "Te", "Te", "Te", "Te", "Te", "Te", "Te", "Te", "Te", "Zr", "Zr", "Zr", "Zr", "Zr", "Zr", "Zr", "Zr", "Zr", "Zr", "Zr", "Zr", "Zr", "Si", "Si", "Si", "Si", "Si", "Si", "Si", "Si", "Si", "Si", "Si", "Si", "Si", "Si", "Si", "Si", "Si", "Si", "Si", "Si", "Si", "Si", "Si", "Si", "Si", "Si", "Zr", "Zr", "Zr", "Zr", "Zr", "Zr", "Zr", "Zr", "Zr", "Zr", "Zr", "Zr", "Zr", "Te", "Te", "Te", "Te", "Te", "Te", "Te", "Te", "Te", "Te", "Te", "Te", "Te"], "positions_A": [[-16.851, 7.238, 18.878], [-16.856, 9.359, 20.313], [-14.996, 8.293, 17.441], [-18.694, 10.427, 18.89], [-18.672, 12.521, 20.377], [-16.858, 11.516, 17.452], [-20.525, 13.613, 19.008], [-20.54, 15.761, 20.399], [-18.695, 14.686, 17.544], [-13.165, 7.241, 18.926], [-13.178, 9.376, 20.335], [-11.327, 8.305, 17.456], [-15.019, 10.42, 18.893], [-15.02, 12.523, 20.366], [-13.179, 11.505, 17.474], [-16.848, 13.613, 18.952], [-16.836, 15.735, 20.397], [-15.008, 14.68, 17.511], [-18.679, 16.8, 18.988], [-18.698, 18.959, 20.355], [-16.837, 17.846, 17.515], [-9.484, 7.242, 18.898], [-9.474, 9.376, 20.314], [-7.634, 8.287, 17.426], [-11.335, 10.424, 18.909], [-11.335, 12.529, 20.374], [-9.511, 11.522, 17.458], [-13.179, 13.607, 18.969], [-13.172, 15.736, 20.396], [-11.344, 14.671, 17.527], [-15.002, 16.799, 18.966], [-14.993, 18.949, 20.356], [-13.159, 17.838, 17.488], [-5.811, 7.24, 18.922], [-5.82, 9.389, 20.311], [-3.946, 8.27, 17.479], [-7.654, 10.427, 18.858], [-7.634, 12.528, 20.33], [-5.811, 11.501, 17.407], [-9.498, 13.61, 18.966], [-9.502, 15.728, 20.408], [-7.68, 14.711, 17.511], [-11.331, 16.795, 18.969], [-11.334, 18.948, 20.357], [-9.479, 17.831, 17.525], [-8.193, -0.975, 14.045], [-11.736, 0.242, 14.06], [0.005, -0.002, 14.057], [-3.529, 1.22, 14.026], [-7.064, 2.459, 14.027], [-10.611, 3.676, 14.056], [-14.157, 4.896, 14.035], [-2.408, 4.648, 14.017], [-5.944, 5.889, 14.025], [-9.483, 7.108, 14.05], [-13.016, 8.332, 14.051], [-4.814, 9.314, 14.04], [-8.343, 10.536, 14.038], [-9.407, 1.348, 12.664], [-12.94, 2.57, 12.661], [-1.193, 2.323, 12.66], [-4.738, 3.553, 12.65], [-8.281, 4.78, 12.659], [-11.814, 6.002, 12.663], [-15.35, 7.227, 12.662], [-3.611, 6.982, 12.653], [-7.148, 8.21, 12.657], [-10.68, 9.434, 12.662], [-10.536, -2.083, 12.666], [-6.007, 11.637, 12.658], [-5.866, 0.124, 12.656], [-9.972, -0.366, 10.521], [-13.506, 0.858, 10.52], [-1.765, 0.613, 10.518], [-5.304, 1.839, 10.516], [-8.843, 3.064, 10.52], [-12.378, 4.288, 10.521], [-3.042, 8.7, 10.518], [-4.173, 5.269, 10.515], [-7.712, 6.495, 10.518], [-11.247, 7.72, 10.521], [-14.782, 8.944, 10.521], [-6.578, 9.925, 10.518], [-10.114, 11.15, 10.519], [-7.639, 0.738, 10.535], [-11.174, 1.961, 10.537], [-12.303, -1.47, 10.536], [-2.967, 2.94, 10.533], [-6.509, 4.168, 10.533], [-10.046, 5.393, 10.536], [-13.58, 6.617, 10.536], [-1.836, 6.371, 10.534], [-5.377, 7.598, 10.533], [-8.914, 8.824, 10.535], [-12.448, 10.048, 10.536], [-4.241, 11.027, 10.535], [-4.1, -0.489, 10.534], [-8.205, -0.98, 8.402], [-11.742, 0.245, 8.402], [0.0, 0.0, 8.402], [-3.537, 1.225, 8.402], [-7.073, 2.45, 8.402], [-10.61, 3.675, 8.402], [-14.147, 4.9, 8.402], [-2.405, 4.656, 8.402], [-5.942, 5.881, 8.402], [-9.478, 7.106, 8.402], [-13.015, 8.331, 8.402], [-4.81, 9.311, 8.402], [-8.346, 10.536, 8.402], [-9.408, 1.348, 7.0], [-12.944, 2.573, 7.0], [-1.202, 2.328, 7.0], [-4.739, 3.553, 7.0], [-8.276, 4.778, 7.0], [-11.812, 6.003, 7.0], [-15.349, 7.228, 7.0], [-3.607, 6.983, 7.0], [-7.144, 8.208, 7.0], [-10.681, 9.434, 7.0], [-10.539, -2.083, 7.0], [-6.012, 11.639, 7.0], [-5.871, 0.122, 7.0]]}, "structure_after_dft": {"cell_A": [[-3.678, 12.741, 0.0], [-12.873, -3.185, 0.0], [0.0, 0.0, 27.408]], "symbols": ["Zr", "S", "S", "Zr", "S", "S", "Zr", "S", "S", "Zr", "S", "S", "Zr", "S", "S", "Zr", "S", "S", "Zr", "S", "S", "Zr", "S", "S", "Zr", "S", "S", "Zr", "S", "S", "Zr", "S", "S", "Zr", "S", "S", "Zr", "S", "S", "Zr", "S", "S", "Zr", "S", "S", "Te", "Te", "Te", "Te", "Te", "Te", "Te", "Te", "Te", "Te", "Te", "Te", "Te", "Zr", "Zr", "Zr", "Zr", "Zr", "Zr", "Zr", "Zr", "Zr", "Zr", "Zr", "Zr", "Zr", "Si", "Si", "Si", "Si", "Si", "Si", "Si", "Si", "Si", "Si", "Si", "Si", "Si", "Si", "Si", "Si", "Si", "Si", "Si", "Si", "Si", "Si", "Si", "Si", "Si", "Si", "Zr", "Zr", "Zr", "Zr", "Zr", "Zr", "Zr", "Zr", "Zr", "Zr", "Zr", "Zr", "Zr", "Te", "Te", "Te", "Te", "Te", "Te", "Te", "Te", "Te", "Te", "Te", "Te", "Te"], "positions_A": [[-16.846, 7.242, 18.858], [-16.849, 9.354, 20.314], [-14.997, 8.301, 17.427], [-18.688, 10.43, 18.892], [-18.675, 12.52, 20.388], [-16.856, 11.52, 17.456], [-20.522, 13.615, 18.996], [-20.537, 15.76, 20.399], [-18.69, 14.677, 17.54], [-13.164, 7.244, 18.901], [-13.173, 9.371, 20.326], [-11.328, 8.305, 17.441], [-15.013, 10.427, 18.881], [-15.011, 12.521, 20.372], [-13.178, 11.512, 17.46], [-16.844, 13.616, 18.96], [-16.838, 15.741, 20.402], [-15.011, 14.678, 17.51], [-18.677, 16.8, 18.968], [-18.696, 18.958, 20.345], [-16.836, 17.841, 17.503], [-9.483, 7.246, 18.883], [-9.475, 9.377, 20.306], [-7.633, 8.286, 17.422], [-11.332, 10.429, 18.888], [-11.332, 12.526, 20.369], [-9.509, 11.524, 17.445], [-13.172, 13.611, 18.952], [-13.174, 15.733, 20.402], [-11.34, 14.68, 17.519], [-14.998, 16.802, 18.958], [-14.995, 18.954, 20.35], [-13.156, 17.833, 17.487], [-5.806, 7.243, 18.914], [-5.818, 9.391, 20.307], [-3.95, 8.269, 17.466], [-7.651, 10.431, 18.843], [-7.638, 12.524, 20.33], [-5.808, 11.507, 17.403], [-9.495, 13.615, 18.947], [-9.498, 15.723, 20.413], [-7.672, 14.709, 17.506], [-11.326, 16.799, 18.972], [-11.337, 18.953, 20.361], [-9.482, 17.831, 17.523], [-8.195, -0.976, 14.039], [-11.737, 0.242, 14.056], [-0.0, -0.001, 14.052], [-3.532, 1.218, 14.022], [-7.065, 2.457, 14.025], [-10.613, 3.675, 14.053], [-14.158, 4.898, 14.033], [-2.409, 4.649, 14.021], [-5.945, 5.887, 14.023], [-9.484, 7.105, 14.049], [-13.019, 8.332, 14.046], [-4.817, 9.314, 14.037], [-8.344, 10.532, 14.036], [-9.408, 1.349, 12.67], [-12.942, 2.571, 12.668], [-1.197, 2.325, 12.666], [-4.738, 3.553, 12.658], [-8.281, 4.781, 12.667], [-11.814, 6.004, 12.67], [-15.354, 7.229, 12.668], [-3.611, 6.985, 12.662], [-7.149, 8.21, 12.664], [-10.68, 9.433, 12.669], [-10.54, -2.083, 12.672], [-6.011, 11.637, 12.664], [-5.868, 0.121, 12.662], [-9.973, -0.367, 10.525], [-13.509, 0.857, 10.523], [-1.767, 0.612, 10.521], [-5.305, 1.837, 10.519], [-8.843, 3.063, 10.524], [-12.379, 4.288, 10.524], [-3.042, 8.7, 10.522], [-4.174, 5.269, 10.519], [-7.712, 6.493, 10.522], [-11.248, 7.718, 10.524], [-14.783, 8.944, 10.524], [-6.579, 9.923, 10.52], [-10.115, 11.147, 10.522], [-7.64, 0.736, 10.543], [-11.175, 1.96, 10.545], [-12.305, -1.471, 10.544], [-2.968, 2.939, 10.541], [-6.51, 4.167, 10.541], [-10.047, 5.391, 10.544], [-13.582, 6.616, 10.545], [-1.839, 6.37, 10.543], [-5.378, 7.597, 10.541], [-8.915, 8.821, 10.542], [-12.45, 10.046, 10.545], [-4.244, 11.026, 10.542], [-4.102, -0.491, 10.541], [-8.205, -0.98, 8.399], [-11.742, 0.245, 8.399], [0.0, 0.0, 8.399], [-3.537, 1.225, 8.399], [-7.073, 2.45, 8.399], [-10.61, 3.675, 8.399], [-14.147, 4.9, 8.399], [-2.405, 4.656, 8.399], [-5.942, 5.881, 8.399], [-9.478, 7.106, 8.399], [-13.015, 8.331, 8.399], [-4.81, 9.311, 8.399], [-8.346, 10.536, 8.399], [-9.408, 1.348, 7.022], [-12.944, 2.573, 7.022], [-1.202, 2.328, 7.022], [-4.739, 3.553, 7.022], [-8.276, 4.778, 7.022], [-11.812, 6.003, 7.022], [-15.349, 7.228, 7.022], [-3.607, 6.983, 7.022], [-7.144, 8.208, 7.022], [-10.681, 9.434, 7.022], [-10.539, -2.083, 7.022], [-6.012, 11.639, 7.022], [-5.871, 0.122, 7.022]]}}], "notes_on_the_results": {"notes": ["in the slab's own method the sheet's conduction edge lies at +0.09 eV from the Fermi level, so with 0.1 eV of smearing electrons enter that band and hold the Fermi level there; the electron barrier uses HSE06's edge with its spin–orbit shift, which lies at +0.19 eV from that one"]}, "run_times": ["starting structure from the learned potential PET-MAD (123 atoms): 43 s on 16 vCPUs (AMD EPYC).", "r²SCAN+rVV10 relaxation in our DFT code (123 atoms): 644 s on 60 vCPUs (AMD EPYC).", "r²SCAN+rVV10 single point in our DFT code (123 atoms): 90 s on 60 vCPUs (Intel Xeon).", "r²SCAN+rVV10 single points on the whole and its two parts in our DFT code (123 atoms): 170 s on 60 vCPUs (AMD EPYC)."]}